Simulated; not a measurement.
{"formula": "Ca(SH)Br", "space_group": "P6_3mc", "property": "spin–orbit splittings at the band edges", "method": {"name": "r²SCAN with spin–orbit coupling", "program": "dft", "known_error": "In our tests on 11 semiconductors with no atom heavier than tellurium, r²SCAN's split-off energies were typically 5% under the measured ones (in Carrier and Wei, arXiv:cond-mat/0403409), while its gaps are usually too narrow, and its spin splittings have had only one test against measurement (Sakano et al., arXiv:1205.3005)."}, "notes": ["The bands, and so the gap, were made self-consistent with spin–orbit coupling, with no atom moved.", "The remaining notes are on the crystal's structure and ground state.", "The gap in r²SCAN+rVV10 is typically 20 to 30% too narrow, by our tests."], "structure": {"cell": {"a": 4.305, "c": 12.145}, "sites": [["Ca", "2b", "1/3", "2/3", 0], ["H", "2a", 0, 0, 0.2123], ["S", "2a", 0, 0, 0.1019], ["Br", "2b", "1/3", "2/3", 0.365]], "relaxed_in": "r²SCAN+rVV10", "starting_structure": "a calculated one, made by putting other elements into a structure from the Materials Project or the Crystallography Open Database and relaxing it with the learned potential PET-OMat"}, "values": {"r²SCAN_gap_without_the_coupling_eV": 4.56, "r²SCAN_gap_with_the_coupling_eV": 4.5, "valence_top_at": "Γ", "conduction_bottom_at": "M", "valence_spin_splitting_meV": 0, "valence_spin_splitting_coefficient_α_eV_Å": "under 0.05", "conduction_spin_splitting_meV": 0, "conduction_spin_splitting_coefficient_α_eV_Å": "under 0.05"}, "ground_state": {"method": "r²SCAN+rVV10", "program": "dft", "energy_above_hull_meV_per_atom": 29, "magnetic_order": "none"}, "notes_on_the_results": {"notes": ["Without the coupling, neither edge is a threefold level that lies clear of the other bands, so no split-off energy is given.", "Spins at the valence edge: the band's two branches lie within 1 meV of each other. Near Γ they have no splitting that is linear in k, or one with a coefficient under 0.05 eV Å.", "Spins at the conduction edge: the band's two branches lie within 1 meV of each other. Near M they have no splitting that is linear in k, or one with a coefficient under 0.05 eV Å. The fit gives about 0.016, which is too small to be resolved here."]}, "run_times": {"this_property": ["r²SCAN single point, 2 runs (8 atoms): 7 s (54 k-points) and 9 s (243 k-points) on 4 vCPUs (Intel Xeon).", "r²SCAN single point with band energies, 2 runs (8 atoms, 54 k-points): 9 s (bands at 8 k-points) and 11 s (bands at 49 k-points) on 4 vCPUs (Intel Xeon).", "r²SCAN+SOC single point with band energies (8 atoms, 54 k-points, with a search for the band edges over many further k-points): 8 s on 16 vCPUs (AMD EPYC).", "Together these used 4.5 vCPU-minutes."]}}